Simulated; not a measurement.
{"formula": "Li2Se2O7", "space_group": "Pnma", "property": "spin–orbit splittings at the band edges", "method": {"name": "r²SCAN with spin–orbit coupling", "program": "dft", "known_error": "In our tests on 11 semiconductors with no atom heavier than tellurium, r²SCAN's split-off energies were typically 5% under the measured ones (in Carrier and Wei, arXiv:cond-mat/0403409), while its gaps are usually too narrow, and its spin splittings have had only one test against measurement (Sakano et al., arXiv:1205.3005)."}, "notes": ["The bands, and so the gap, were made self-consistent with spin–orbit coupling, with no atom moved.", "The crystal has an inversion, which with time reversal keeps every level twofold, so no band's spins are split.", "Coordinates of k are in the reciprocal axes of the conventional cell.", "The remaining notes are on the crystal's structure and ground state.", "The gap in r²SCAN is typically 20 to 30% too narrow, by our tests."], "caution": "The crystal's structure or ground state is in some doubt; see the notes after the results.", "structure": {"cell": {"a": 13.834, "b": 8.413, "c": 5.071}, "sites": [["Li", "8d", 0.1006, 0.0679, 0.0893], ["Se", "4c", 0.2801, 0.25, 0.7596], ["Se", "4c", 0.4965, 0.25, 0.8934], ["O", "4c", 0.0605, 0.25, 0.3393], ["O", "4c", 0.1852, 0.25, 0.9462], ["O", "4c", 0.3761, 0.25, 0.0108], ["O", "8d", 0.0076, 0.0882, 0.7788], ["O", "8d", 0.2054, 0.588, 0.0955]], "relaxed_in": "r²SCAN", "starting_structure": "a calculated one from the Materials Project"}, "values": {"r²SCAN_gap_without_the_coupling_eV": 3.94, "r²SCAN_gap_with_the_coupling_eV": 3.94, "valence_top_at": "near k = (0, 0, 0.21)", "conduction_bottom_at": "Γ", "valence_spin_splitting_meV": 0, "valence_spin_splitting_coefficient_α_eV_Å": 0, "conduction_spin_splitting_meV": 0, "conduction_spin_splitting_coefficient_α_eV_Å": 0}, "ground_state": {"method": "r²SCAN", "program": "dft", "energy_above_hull_meV_per_atom": 17, "magnetic_order": "none"}, "notes_on_the_results": {"notes": ["Without the coupling, neither edge is a threefold level that lies clear of the other bands, so no split-off energy is given.", "The remaining notes are on the crystal's structure and ground state.", "Learned potentials relaxed some other structures of this formula and put them higher, and DFT didn't calculate them, so one may still be lower."]}, "run_times": {"this_property": ["r²SCAN+SOC single point with band energies (44 atoms, 24 k-points, with a search for the band edges over many further k-points): 39 s on 16 vCPUs (AMD EPYC)."]}}